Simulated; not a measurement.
{"film": "amorphous La₂Si₂O₇", "guest": "Fe", "method": "Plane-wave PAW DFT in our DFT code, at Γ, in fixed periodic cells with one added atom of the guest. Many starts were proposed by a learned potential, and r²SCAN found every structure here, with a cutoff of 330 eV, coarse grids and a held total spin. Energies are single points at those structures, with a free spin and the program's search for lower electronic states, in r²SCAN, r²SCAN+rVV10 and PBEsol at 570 eV, and in HSE06 and DD-PBE0 at 510 eV. (The cutoffs are smooth, and the program's warnings quote their upper ends, 10% higher.) Another method may prefer another site, spin or path than r²SCAN's. DD-PBE0 is PBE0 with 1/ε∞ of exact exchange, here 0.31. A full shell with a wide gap was tested for a magnetic state only in r²SCAN. There is no spin–orbit coupling, and no thermal or zero-point term. A cell's highest filled and lowest empty Kohn–Sham levels are given where they lie at the guest, shifted for its images, which can put them outside the gap.", "cells": "The film is modelled by 6 periodic cells, with no surface, which were chosen from 8 for a low energy, a wide gap and few dangling bonds. First the learned potential PET-MAD-S 1.6 quenched them from the melt at a median rate of about 70 K/ps, with springs to keep hot anions from pairing. r²SCAN, in an earlier build of our DFT code, then aged each by keeping whichever of over 100 local disturbances lowered it, and r²SCAN+rVV10 relaxed it to zero stress. This record uses 2 of them.", "check_against_measurements": "We found no measured energy of solution or charge level to check these against. Ten ions' bonds in silica, two silicate glasses and As₂Se₃ were a mean of 3.7% from those in X-ray absorption, and mostly too long, which missed our mark of 3%. The measured ions have compensating charges nearby, which these lack, and six are in a glass of another composition.", "known_errors": "Cells scatter by a median 0.14 eV, and in 10 trials another seed's first search moved the stablest energy by a mean of 0.15 eV (each about 6% of a typical one), and at worst by 0.65 eV. In cells four times as large, 9 energies at charge +1 moved by a mean of 0.02 eV (about 1%), 16 at +2 by 0.10 eV (2%), and 10 at higher charges by 0.25 eV (5%), and at worst by 0.53 eV. About a tenth of charged sites have a potential that is centred away from the guest, and can be further off. VASP's r²SCAN, at the same structures, differed from 21 energies of solution by a mean of 0.04 eV (1.5%). A search twice as hard found a site over 0.1 eV lower for 16 of 81 charges, and ended that much higher for 3. Real films have rarer and deeper sites, and other defects, than a few small cells do, and their density may differ.", "film_alone": {"atoms_in_a_cell": {"La": 20, "O": 70, "Si": 20}, "density_g_per_cm3": 4.71, "r²SCAN_permittivity_at_Γ_as_a_median_of_three_cells": {"static": 13.55, "optical": 3.24}, "gap_at_Γ_eV": {"r²SCAN": 4.78, "r²SCAN+rVV10": 4.72, "PBEsol": 4.19, "HSE06": 6.01, "DD-PBE0": 7.32}}, "definitions": "An energy of solution is that of moving one atom from its own crystal (ferromagnetic bcc Fe, relaxed in each semilocal method on a dense mesh), or from the vacuum, to the lowest site found in a cell. Any electrons go to or from the middle of that method's gap. A real contact sets another Fermi level, and each eV higher adds the charge × 1 eV, so a negative energy needn't mean that the metal dissolves. A charge is the whole cell's, and needn't be the guest's oxidation state. Its images are corrected by Kumagai and Oba's scheme. Charges from −1 to +3 were tried. A learned potential relaxed over 100 starts in a cell, in its voids and its bonds, and at each charge r²SCAN relaxed the lowest few and some others. In cell 1 r²SCAN also started from low sites found there for W and Ga. In cell 2 r²SCAN also started from low sites found there for Cu, Ta and Mo. The guest replaces no atom, so a slow reaction with the film could end lower. A charge has values only if r²SCAN leaves no loose electron, hole or spin in the film in at least half of the cells, though the film's own bonds may take up or give a pair of electrons. A level under 0 or over the gap lies in a band. Two of the film's atoms count as bonded up to 0.33 Å over their covalent radii's sum, unless both are Si, Ge, B or P and they share two or more N, O or C neighbours. A bond is listed as broken or made only if their distance also changes by over 0.5 Å, and a metal's contacts with metals, Si or Ge aren't listed.", "stablest_charge_at_mid-gap": {"r²SCAN": "+2", "r²SCAN+rVV10": "+2", "PBEsol": "+2", "HSE06": "+2", "DD-PBE0": "+2"}, "its_mean_energy_of_solution_eV": {"from_its_crystal": {"r²SCAN": -0.67, "r²SCAN+rVV10": -0.81, "PBEsol": 0.2}, "from_the_free_atom": {"r²SCAN": -5.29, "r²SCAN+rVV10": -5.7, "PBEsol": -5.45, "HSE06": -4.98, "DD-PBE0": -5.18}}, "references'_moments_μB": {"the_free_atom": 4.0, "an_atom_of_its_crystal": {"r²SCAN": 2.6, "r²SCAN+rVV10": 2.6, "PBEsol": 2.1}}, "mean_charge_levels_over_the_valence_edge_eV": {"r²SCAN": {"+3/+2": 1.92, "+2/+1": 3.76, "+1/0": 4.12, "0/−1": 4.18}, "r²SCAN+rVV10": {"+3/+2": 1.93, "+2/+1": 3.74, "+1/0": 4.09, "0/−1": 4.18}, "PBEsol": {"+3/+2": 1.58, "+2/+1": 3.21, "+1/−1": 3.67}, "HSE06": {"+3/+2": 2.37, "+2/+1": 4.76, "+1/−1": 5.03}, "DD-PBE0": {"+3/+2": 3.09, "+2/+1": 5.63, "+1/−1": 5.84}}, "methods_agree_on": {"the_stablest_charge": true, "the_sign_from_its_crystal": false, "the_sign_from_the_free_atom": true}, "by_charge": {"−1": {"mean_from_its_crystal_eV": {"r²SCAN": 4.23, "r²SCAN+rVV10": 4.11, "PBEsol": 4.46}, "mean_from_the_free_atom_eV": {"r²SCAN": -0.4, "r²SCAN+rVV10": -0.77, "PBEsol": -1.2, "HSE06": 0.84, "DD-PBE0": 1.14}, "r²SCAN_lowest_sites": {"cell 1": {"from_its_crystal_eV": 4.39, "charge_correction_in_that_eV": 0.08, "film's_bonds_changed": {"broken": {"La–O": 43, "Si–O": 2}, "made": {"La–O": 41, "Si–O": 2}}, "neighbours_Å": "O 2.00, O 2.14, O 2.29, Si 2.37, O 2.48", "guest's_Bader_charge_e": 0.61, "cell's_moment_μB": 3.0, "guest's_Hirshfeld_moment_μB": 3.08, "highest_filled_level": {"over_the_film's_valence_edge_eV": 3.98, "share_on_the_guest": 0.67}, "atoms_within_3.6_Å_of_the_guest_xyz": "O -0.27 0.38 -1.94; O 1.41 -1.59 -0.26; O -2.16 0.41 0.63; Si 2.36 -0.05 0.12; O -0.53 -1.61 1.80; La 0.55 2.57 -1.97; La -1.46 2.29 1.91; O -1.25 -2.86 -1.38; Si -0.53 -0.96 3.30; O 3.08 -0.76 1.54; O 3.28 -0.26 -1.29"}, "cell 2": {"from_its_crystal_eV": 4.07, "charge_correction_in_that_eV": 0.09, "film's_bonds_changed": {"broken": {"La–O": 2, "Si–O": 1}, "made": {"La–O": 4}}, "neighbours_Å": "O 1.82, O 2.09, Si 2.30, La 3.30", "guest's_Bader_charge_e": 0.37, "cell's_moment_μB": 3.0, "guest's_Hirshfeld_moment_μB": 2.81, "highest_filled_level": {"over_the_film's_valence_edge_eV": 3.15, "share_on_the_guest": 0.82}, "lowest_empty_level": {"over_the_film's_valence_edge_eV": 4.61, "share_on_the_guest": 0.33}, "atoms_within_3.6_Å_of_the_guest_xyz": "O -0.18 0.94 -1.55; O -1.59 0.62 1.21; Si 1.25 -0.79 1.75; O 1.19 0.70 2.71; La -2.54 1.68 -0.84; O 0.38 -2.01 2.40; La 1.59 2.60 -0.87; O -0.65 3.14 -0.08; La -0.96 -3.12 0.49; Si -2.87 -0.26 1.76; O 0.98 -3.30 -0.67; O 2.85 -1.18 1.74; La -0.25 -0.10 -3.55; O 3.29 0.40 -1.36"}}}, "0": {"mean_from_its_crystal_eV": {"r²SCAN": 2.43, "r²SCAN+rVV10": 2.29, "PBEsol": 2.89}, "mean_from_the_free_atom_eV": {"r²SCAN": -2.19, "r²SCAN+rVV10": -2.59, "PBEsol": -2.77, "HSE06": -1.08, "DD-PBE0": -0.91}, "r²SCAN_lowest_sites": {"cell 1": {"from_its_crystal_eV": 2.4, "film's_bonds_changed": {"broken": {"La–O": 41, "Si–O": 2}, "made": {"La–O": 39, "Si–O": 2}}, "neighbours_Å": "O 1.78, O 1.86", "guest's_Bader_charge_e": 0.73, "cell's_moment_μB": 2.0, "guest's_Hirshfeld_moment_μB": 2.9, "atoms_within_3.6_Å_of_the_guest_xyz": "O 0.99 -0.34 -1.44; O -1.31 0.34 1.28; O 0.34 -1.69 2.46; Si -2.78 -0.32 1.15; O 2.89 -0.76 1.24; La -0.48 -1.46 -2.92; O -2.29 1.12 -2.28; O -0.75 -3.29 -0.94; O -3.57 0.18 -0.18; La 1.61 2.87 -1.41; La 2.88 -1.75 -1.25"}, "cell 2": {"from_its_crystal_eV": 2.47, "film's_bonds_changed": {"broken": {"La–O": 1}}, "neighbours_Å": "O 1.80, O 1.93, La 3.33", "guest's_Bader_charge_e": 0.29, "cell's_moment_μB": 2.0, "guest's_Hirshfeld_moment_μB": 2.24, "highest_filled_level": {"over_the_film's_valence_edge_eV": 3.47, "share_on_the_guest": 0.75}, "atoms_within_3.6_Å_of_the_guest_xyz": "O -0.08 1.35 -1.20; O 0.04 -0.93 1.69; O 0.67 -2.69 -0.41; Si 1.15 -0.35 2.68; O -2.11 1.22 1.88; La -2.35 1.95 -0.40; La -0.33 0.02 -3.14; La -1.25 -2.81 0.89; O 0.96 1.31 2.77; O 3.07 0.77 -0.97; La 1.57 2.90 -0.36; La 2.91 -1.60 -0.36; O -0.66 3.43 0.54; O 2.62 -0.83 2.32"}}}, "+1": {"mean_from_its_crystal_eV": {"r²SCAN": 0.7, "r²SCAN+rVV10": 0.57, "PBEsol": 1.32}, "mean_from_the_free_atom_eV": {"r²SCAN": -3.92, "r²SCAN+rVV10": -4.32, "PBEsol": -4.34, "HSE06": -3.22, "DD-PBE0": -3.22}, "r²SCAN_lowest_sites": {"cell 1": {"from_its_crystal_eV": 0.41, "charge_correction_in_that_eV": 0.07, "film's_bonds_changed": {"broken": {"La–O": 42, "Si–O": 2}, "made": {"La–O": 40, "Si–O": 2}}, "neighbours_Å": "O 1.78, O 1.88", "guest's_Bader_charge_e": 0.75, "cell's_moment_μB": 3.0, "guest's_Hirshfeld_moment_μB": 2.91, "highest_filled_level": {"over_the_film's_valence_edge_eV": 2.9, "share_on_the_guest": 0.91}, "atoms_within_3.6_Å_of_the_guest_xyz": "O 1.00 -0.42 -1.41; O -1.32 0.43 1.27; Si -2.74 -0.34 1.13; O 0.37 -1.70 2.44; O 2.89 -0.83 1.20; La -0.43 -1.49 -2.96; O -2.28 1.11 -2.33; O -0.06 3.48 0.48; O -3.53 0.18 -0.21; O -0.65 -3.37 -1.00; O -2.76 -1.97 1.17"}, "cell 2": {"from_its_crystal_eV": 1.0, "charge_correction_in_that_eV": 0.13, "film's_bonds_changed": "none", "neighbours_Å": "O 1.79, O 1.94, O 2.20", "guest's_Bader_charge_e": 0.76, "cell's_moment_μB": 3.0, "guest's_Hirshfeld_moment_μB": 2.86, "highest_filled_level": {"over_the_film's_valence_edge_eV": 2.35, "share_on_the_guest": 0.87}, "atoms_within_3.6_Å_of_the_guest_xyz": "O 0.17 0.93 -1.52; O 0.25 -1.17 1.52; O -1.55 0.93 1.26; Si 1.50 -0.59 2.32; O 1.32 1.08 2.35; O 1.02 -2.71 -0.89; La -2.24 1.86 -0.89; La -0.88 -3.03 0.40; O -0.38 3.23 -0.04; Si -2.64 -0.10 1.94; O -2.49 -1.68 1.54; La 1.87 2.69 -0.83"}}}, "+2": {"mean_from_its_crystal_eV": {"r²SCAN": -0.67, "r²SCAN+rVV10": -0.81, "PBEsol": 0.2}, "mean_from_the_free_atom_eV": {"r²SCAN": -5.29, "r²SCAN+rVV10": -5.7, "PBEsol": -5.45, "HSE06": -4.98, "DD-PBE0": -5.18}, "r²SCAN_lowest_sites": {"cell 1": {"from_its_crystal_eV": -0.99, "charge_correction_in_that_eV": 0.34, "film's_bonds_changed": {"broken": {"La–O": 42, "Si–O": 2}, "made": {"La–O": 41, "Si–O": 2}}, "neighbours_Å": "O 1.85, O 2.02, O 2.03, O 2.17", "guest's_Bader_charge_e": 1.36, "cell's_moment_μB": 4.0, "guest's_Hirshfeld_moment_μB": 3.56, "highest_filled_level": {"over_the_film's_valence_edge_eV": 2.03, "share_on_the_guest": 0.87}, "lowest_empty_level": {"over_the_film's_valence_edge_eV": 4.01, "share_on_the_guest": 0.8}, "atoms_within_3.6_Å_of_the_guest_xyz": "O 0.35 -0.10 -1.81; O -0.13 -1.10 1.69; O -1.74 0.86 0.58; O 2.10 -0.29 0.45; Si 0.02 -0.32 3.15; O 0.27 1.27 2.96; Si -3.19 0.16 0.47; Si 3.32 0.75 0.13; La 2.42 -1.40 -1.95; La 1.95 -2.37 1.72; O 1.44 -3.16 -0.74; O -3.21 -1.47 0.52; O 2.76 2.13 0.84; O -1.12 -2.96 -1.70"}, "cell 2": {"from_its_crystal_eV": -0.35, "charge_correction_in_that_eV": 0.32, "film's_bonds_changed": {"broken": {"La–O": 7, "Si–O": 1}, "made": {"La–O": 5, "Si–O": 1}}, "neighbours_Å": "O 1.88, O 1.90, O 1.99, O 2.13", "guest's_Bader_charge_e": 1.37, "cell's_moment_μB": 4.0, "guest's_Hirshfeld_moment_μB": 3.51, "highest_filled_level": {"over_the_film's_valence_edge_eV": 1.98, "share_on_the_guest": 0.82}, "lowest_empty_level": {"over_the_film's_valence_edge_eV": 3.6, "share_on_the_guest": 0.76}, "atoms_within_3.6_Å_of_the_guest_xyz": "O -0.19 0.48 -1.81; O 0.52 -1.75 0.55; O 0.67 0.96 1.61; O -1.95 0.49 0.70; O -0.59 2.86 -0.59; La 1.66 2.24 -1.43; La -2.44 1.55 -1.45; Si 0.83 -2.39 2.04; Si 2.14 1.55 1.90; Si -3.01 -0.66 1.29; O 2.96 1.53 0.51; O 0.36 -2.68 -2.09; La -1.31 1.48 2.84; O -2.82 -2.02 0.43; La -1.09 -3.37 -0.39"}}}, "+3": {"mean_from_its_crystal_eV": {"r²SCAN": -0.2, "r²SCAN+rVV10": -0.38, "PBEsol": 0.72}, "mean_from_the_free_atom_eV": {"r²SCAN": -4.82, "r²SCAN+rVV10": -5.26, "PBEsol": -4.93, "HSE06": -4.34, "DD-PBE0": -4.61}, "r²SCAN_lowest_sites": {"cell 1": {"from_its_crystal_eV": -0.28, "charge_correction_in_that_eV": 0.96, "film's_bonds_changed": {"broken": {"La–O": 43, "Si–O": 2}, "made": {"La–O": 40, "Si–O": 2}}, "neighbours_Å": "O 1.81, O 2.03, O 2.04, O 2.05, O 2.13", "guest's_Bader_charge_e": 1.81, "cell's_moment_μB": 5.0, "guest's_Hirshfeld_moment_μB": 4.07, "highest_filled_level": {"over_the_film's_valence_edge_eV": 0.29, "share_on_the_guest": 0.36}, "lowest_empty_level": {"over_the_film's_valence_edge_eV": 2.07, "share_on_the_guest": 0.86}, "atoms_within_3.6_Å_of_the_guest_xyz": "O 0.24 0.92 -1.54; O 1.98 -0.37 0.21; O -0.56 -1.79 -0.82; O -1.55 1.08 0.80; O 0.08 -0.76 1.99; Si -3.04 0.46 0.65; Si 0.17 -3.22 -0.49; Si 3.26 0.67 0.34; O -3.08 -1.17 0.71; La -0.51 -0.51 -3.33; Si 0.08 -0.08 3.50; O 2.75 2.24 0.49; O 0.32 -3.40 1.10"}, "cell 2": {"from_its_crystal_eV": -0.12, "charge_correction_in_that_eV": 0.75, "film's_bonds_changed": {"broken": {"La–O": 32, "Si–O": 3}, "made": {"La–O": 32, "Si–O": 3}}, "neighbours_Å": "O 1.79, O 1.86, O 1.97, O 2.03", "guest's_Bader_charge_e": 1.7, "cell's_moment_μB": 5.0, "guest's_Hirshfeld_moment_μB": 3.97, "highest_filled_level": {"over_the_film's_valence_edge_eV": 0.7, "share_on_the_guest": 0.35}, "lowest_empty_level": {"over_the_film's_valence_edge_eV": 2.38, "share_on_the_guest": 0.8}, "atoms_within_3.6_Å_of_the_guest_xyz": "O -0.85 0.60 1.46; O 0.73 1.64 -0.50; O 0.91 -1.73 0.27; O -0.58 -0.37 -1.91; Si 0.59 -2.40 1.73; Si -1.82 -1.42 -1.99; O -2.94 -0.87 -0.95; O 0.53 -1.29 2.94; La -1.11 2.94 0.83; La 0.54 1.84 -2.84; O -2.86 1.89 -0.66; La 1.42 -2.41 -2.11; O -1.20 -2.89 -1.69; O -0.92 -3.02 1.71"}}}}, "doubts": ["Some of these results are doubtful; see the notes after them."], "notes_on_the_results": {"doubts": ["At charge 0 in cell 1, in r²SCAN, r²SCAN+rVV10, PBEsol, HSE06 and DD-PBE0, an electron lies in the film, away from the guest."]}, "run_times": ["the guest's starting places, by geometry alone, 2 runs: 11 to 13 s each on 4 vCPUs (AMD EPYC 9755).", "relaxations with a learned potential, and not DFT, 20 runs (111 atoms): 6 to 33 s each on one shared H100.", "relaxations at each charge, in r²SCAN at the searches' cutoff, in our DFT code, 2 runs (111 atoms): 419 to 433 s each on one H100.", "relaxations at each charge, in r²SCAN at the searches' cutoff, in our DFT code, 11 runs (111 atoms): 1,009 to 5,652 s each on 4 vCPUs (AMD EPYC 9755).", "relaxations of the film with the guest taken out, in r²SCAN at the searches' cutoff, in our DFT code, 7 runs (110 atoms): 342 to 1,107 s each on 4 vCPUs (AMD EPYC 9755).", "single points in r²SCAN, with the search for lower states, in our DFT code, 7 runs (110 atoms): 66 to 349 s each on 8 vCPUs (AMD EPYC 9755).", "single points in r²SCAN, then r²SCAN+rVV10, then PBEsol, with the search for lower states, in our DFT code, 12 runs (110 to 111 atoms): 94 to 791 s each on 8 vCPUs (AMD EPYC, AMD EPYC 9755, Intel Xeon).", "single points in HSE06, then DD-PBE0, with the search for lower states, in our DFT code, 2 runs (110 atoms): 14 to 22 s each on one H200.", "single points in HSE06, then DD-PBE0, with the search for lower states, in our DFT code, 10 runs (111 atoms): 43 to 66 s each on one H100.", "the free atom in r²SCAN, in our DFT code (1 atoms): 56 s on 8 vCPUs (AMD EPYC).", "the free atom in r²SCAN+rVV10, in our DFT code (1 atoms): 90 s on 8 vCPUs (AMD EPYC).", "the free atom in PBEsol, in our DFT code (1 atoms): 75 s on 8 vCPUs (AMD EPYC).", "the free atom in HSE06, in our DFT code (1 atoms): 60 s on 8 vCPUs (AMD EPYC).", "the free atom in DD-PBE0, in our DFT code (1 atoms): 129 s on 8 vCPUs (AMD EPYC 9755).", "the guest's own crystal, relaxed in r²SCAN, in our DFT code (1 atoms): 8 s on 8 vCPUs (AMD EPYC).", "the guest's own crystal, relaxed in r²SCAN+rVV10, in our DFT code (1 atoms): 10 s on 8 vCPUs (AMD EPYC).", "the guest's own crystal, relaxed in PBEsol, in our DFT code (1 atoms): 7 s on 8 vCPUs (AMD EPYC)."]}